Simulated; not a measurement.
{"formula": "BiSbTe3", "space_group": "P2/m", "property": "a dopant's or impurity's charge states, levels and formation energy", "of": {"defect": "interstitial Cr"}, "series": ["Guests between the atoms in BiSbTe3 (P2/m)", "Cr between the atoms in different crystals"], "results": {"r²SCAN+rVV10": {"method": {"name": "r²SCAN+rVV10 supercell at one k-point, searched from several starting structures in PBEsol, corrected for its size, and set against HSE06's band edges, with the energies of the states that are stable or nearly so from a larger supercell of 100 atoms at four k-points", "program": "VASP 6.6.1 for the supercells and the alignment of the band edges, and our DFT code for the host's permittivities, gap in HSE06 and competing phases, with our own scripts for the search, the relaxations and the size correction", "known_error": "As it's run here, against 10 measured levels of interstitials (all in Si or Ge), this method was 0.08 eV off on average, or 7% of the gap (18% at worst), where guessing mid-gap is 27% off. Any that it didn't find in the gap (2) count as at its edge. That passed our mark. For impurities of all sorts it missed our pass mark in Ge, since it lacked over a fifth of the levels and it often mistook the change from one guest to another: 29 levels were 24% of the gap off on average, and mostly too high. The tests of the method as it's run here weren't blind: the calculation, and our rules for which values count, were refined after results on those cases had been seen, though nothing was fitted to them. Formation energies were checked only for 8 interstitial 3d metals in Si, and were 0.43 eV (16%) from measured ones on average, and mostly too low.", "formation_energies": "They are VASP's, all raised by 0.02 eV, which is our DFT code's difference from it on single points at a charge of +1, each with its own elements. That is because VASP's PAW files here are lighter."}, "values": {"host_band_gap_in_HSE06_eV": 0.6, "stable_charges": [2, 1, 0], "further_charges_may_be_stable": true, "transition_levels": [{"charges": "+2/+1", "above_valence_band_eV": 0.24, "below_conduction_band_eV": 0.37}, {"charges": "+1/0", "above_valence_band_eV": null, "below_conduction_band_eV": null}], "formation_energy_with_fermi_level_at_valence_band_top_eV": {"+2": 0.79, "+1": 1.02, "0": null}, "formation_energy_with_fermi_level_in_mid_gap_eV": 1.33, "growth_for_these_energies": {"favours_the_defect": "most", "chemical_potentials_from_elements_at_0_K_eV": {"Cr": -0.82}, "in_equilibrium_with": ["elemental Sb", "solid Sb₂Te₃ from the Materials Project", "solid Cr₂Te₃ from the Materials Project"]}, "unpaired_electrons": {"+2": 4, "+1": 5}, "capture_of_a_carrier": {"check_of_the_relaxation_energy": {"method": "r²SCAN+rVV10 in VASP, on its own structures, corrected for each cell's size", "in_the_first_supercell_at_one_k_point_eV": 0.1, "in_100_atoms_with_four_k_points_eV": 0.11}, "charge_before": 2, "captures": "electron", "zero_phonon_line_eV": 0.37, "relaxation_energy_eV": 0.1, "mean_phonon_energy_meV": null, "huang_rhys_factor": null, "classical_barrier_to_nonradiative_capture_eV": 0.18, "emission_peak_if_radiative_eV": 0.27, "emission_width_at_300_K_eV": null}}, "bader_charges": {"method": "Bader's partition of r²SCAN+rVV10's density in our DFT code, on VASP's structures and spins, in units of e. They are usually much smaller than formal charges.", "by_the_cell's_charge": {"+2": {"guest": 0.94, "nearest_neighbours": [{"element": "Bi", "count": 2, "mean_charge": 0.78, "in_the_perfect_crystal": 0.77}, {"element": "Te", "count": 6, "mean_charge": -0.48, "in_the_perfect_crystal": -0.4}]}, "+1": {"guest": 0.83, "nearest_neighbours": [{"element": "Bi", "count": 2, "mean_charge": 0.76, "in_the_perfect_crystal": 0.77}, {"element": "Te", "count": 6, "mean_charge": -0.48, "in_the_perfect_crystal": -0.4}]}}}, "second_code": {"method": "Our DFT code repeated the stable states in r²SCAN+rVV10 as single points on VASP's structures and spins, with its own PAW files and its own energies of the elements. It then searched each for a lower electronic state, with the spin free and the atoms held. The structures, the band edges, any change in a larger supercell and any hydrogen-like estimate are taken from the first calculation, so those aren't checked.", "levels_above_valence_band": {"(+2/+1)": {"VASP_eV": 0.24, "dft_eV": 0.27, "difference_as_percent_of_the_gap": 5.5}}, "formation_energy_from_the_elements_in_mid_gap": {"VASP_eV": 0.49, "dft_eV": 0.51, "difference_as_percent": 3.5}, "search_by_charge": {"+2": "It found no state more than 0.05 eV lower.", "+1": "It found no state more than 0.05 eV lower."}}}, "HSE06": {"method": {"name": "HSE06 supercell at one k-point, with the atoms relaxed from where r²SCAN+rVV10 left them after a search in PBEsol, and corrected for its size, with r²SCAN+rVV10's changes of energy in a larger supercell of 100 atoms at four k-points", "program": "Our DFT code, after the semilocal runs in VASP 6.6.1, with our own scripts for the search, the relaxations and the size correction", "known_error": "As it's run here, against 9 measured levels of interstitials (all in Si or Ge), this method was 0.13 eV off on average, or 12% of the gap (28% at worst), where guessing mid-gap is 26% off. Any that it didn't find in the gap (2) count as at its edge. That missed our pass mark, since it lacked over a fifth of the levels. It gave no value for 1 more. For impurities of all sorts it missed our pass mark in Ge, since it lacked over a fifth of the levels and it often mistook the change from one guest to another: 30 levels were 24% of the gap off on average, and mostly too high. The tests of the method as it's run here weren't blind: the calculation, and our rules for which values count, were refined after results on those cases had been seen, though nothing was fitted to them."}, "values": {"host_band_gap_eV": 0.63, "stable_charges": [3, 2, 1, 0], "further_charges_may_be_stable": true, "transition_levels": [{"charges": "+3/+2", "above_valence_band_eV": 0.08, "below_conduction_band_eV": 0.56}, {"charges": "+2/+1", "above_valence_band_eV": 0.3, "below_conduction_band_eV": 0.33}, {"charges": "+1/0", "above_valence_band_eV": null, "below_conduction_band_eV": null}], "capture_of_a_carrier": {"check_of_the_relaxation_energy": {"method": "r²SCAN+rVV10 in VASP, on its own structures, corrected for each cell's size", "in_the_first_supercell_at_one_k_point_eV": 0.1, "in_100_atoms_with_four_k_points_eV": 0.11}, "charge_before": 2, "captures": "electron", "zero_phonon_line_eV": 0.33, "relaxation_energy_eV": 0.14, "mean_phonon_energy_meV": 11, "huang_rhys_factor": 12.6, "classical_barrier_to_nonradiative_capture_eV": 0.06, "emission_peak_if_radiative_eV": null, "emission_width_at_300_K_eV": null}}}, "DD-RSH-CAM": {"method": {"name": "DD-RSH-CAM supercell at one k-point, with the atoms relaxed from where r²SCAN+rVV10 left them after a search in PBEsol, and also from where the other hybrid did, and corrected for its size, with r²SCAN+rVV10's changes of energy in a larger supercell of 100 atoms at four k-points", "program": "Our DFT code, after the semilocal runs in VASP 6.6.1, with our own scripts for the search, the relaxations and the size correction", "known_error": "As it's run here, against 9 measured levels of interstitials (all in Si or Ge), this method was 0.23 eV off on average, or 20% of the gap (54% at worst), and mostly too high, where guessing mid-gap is 26% off. Any that it didn't find in the gap (2) count as at its edge. That missed our pass mark, since it lacked over a fifth of the levels. It gave no value for 1 more. For impurities of all sorts it missed our pass mark in Ge, since it lacked over a fifth of the levels and it often mistook the change from one guest to another: 30 levels were 23% of the gap off on average, and mostly too high. The tests of the method as it's run here weren't blind: the calculation, and our rules for which values count, were refined after results on those cases had been seen, though nothing was fitted to them."}, "values": {"host_band_gap_eV": 0.47, "stable_charges": [2, 1, 0], "further_charges_may_be_stable": true, "transition_levels": [{"charges": "+2/+1", "above_valence_band_eV": 0.28, "below_conduction_band_eV": 0.19}, {"charges": "+1/0", "above_valence_band_eV": null, "below_conduction_band_eV": null}], "capture_of_a_carrier": {"check_of_the_relaxation_energy": {"method": "r²SCAN+rVV10 in VASP, on its own structures, corrected for each cell's size", "in_the_first_supercell_at_one_k_point_eV": 0.13, "in_100_atoms_with_four_k_points_eV": 0.11}, "charge_before": 1, "captures": "hole", "zero_phonon_line_eV": 0.28, "relaxation_energy_eV": 0.18, "mean_phonon_energy_meV": 12, "huang_rhys_factor": 14.9, "classical_barrier_to_nonradiative_capture_eV": 0.01, "emission_peak_if_radiative_eV": null, "emission_width_at_300_K_eV": null}}}}, "agreement": "The functionals r²SCAN+rVV10, HSE06 and DD-RSH-CAM agree that this defect can turn positive (a donor level), but not on its charges: in r²SCAN+rVV10 and DD-RSH-CAM it is stable at a charge of +2, +1 and 0; in HSE06 at +3, +2, +1 and 0. A level counts here however deep it is, and needn't dope the crystal. In r²SCAN+rVV10 a state at a disputed charge isn't counted, so that difference may not be real. Further charges may be stable in each. The one level that can be compared is (+2/+1): r²SCAN+rVV10, HSE06 and DD-RSH-CAM put it 40%, 48% and 60% of the way up their gaps, and differ by 20% of the gap. Levels that aren't settled in r²SCAN+rVV10, HSE06 and DD-RSH-CAM are left out of this comparison, and may differ more. These results aren't independent: the hybrids start from r²SCAN+rVV10's structures and spins, or from each other's, and try no other charge, and r²SCAN+rVV10 takes HSE06's band edges.", "formation_energy_from_the_elements_in_mid_gap": {"about": "The guest comes from its element at 0 K, and any atom that it replaces returns to its own, so no compound limits their chemical potentials. The Fermi level is in the middle of HSE06's gap, and each method has its own lowest charge there. The elements have r²SCAN's structures and magnetic orders in each method, but for weak moments and moves worth under 0.05 eV, and any change that r²SCAN found in a larger supercell is added in each. Unless it's noted otherwise, the r²SCAN and rev-vdW-DF2 values are VASP's, shifted by our DFT code's difference from it on single points in r²SCAN. The HSE06 value comes from the same code and supercells as its levels, with no dispersion forces. The rev-vdW-DF2 value comes from single points in VASP on r²SCAN's structures and spins, at each charge within 0.5 eV of the lowest in r²SCAN. HSE06's and rev-vdW-DF2's formation energies haven't been checked against measurements.", "r²SCAN+rVV10": {"program": "VASP, shifted towards our DFT code", "charge": 1, "energy_eV": 0.51}, "HSE06": {"no_value": "It isn't settled in this method."}, "rev-vdW-DF2": {"program": "VASP, shifted towards our DFT code", "charge": 1, "energy_eV": 1.05}, "agreement": {"on_the_sign": "they agree", "spread_eV": 0.54, "spread_as_percent_of_the_mean_size": 69}}, "explaining_quantities": {"about": "These are for the first supercell, and the charges that came out stable, except those whose energy is only an estimate. Each functional relaxes from the last one's structure, and stops once it's predicted to gain under 8 meV more (16 in r²SCAN, after its first step), so distances may be a few hundredths of an Å off its own minimum, or still the last one's. One k-point can split bonds that should be equal, by as much as 6% for a soft centre in a narrow gap, and so a splitting of that size doesn't show a real distortion. A guest's move off its site may be false too. Orbitals are Kohn–Sham ones at the supercell's one k-point, which misses the band edges, and count from that functional's own valence-band top with no correction for the cell's charge, so they aren't transition levels. The nearest atoms needn't all be bonded.", "host_band_edges_on_r²SCAN+rVV10's_structure_with_the_mean_potentials_aligned": {"r²SCAN+rVV10": {"valence_band_top_eV": 0.0, "conduction_band_bottom_eV": 0.44}, "HSE06": {"valence_band_top_eV": -0.16, "conduction_band_bottom_eV": 0.44}}, "host_static_permittivity_in_r²SCAN_principal_values": [27.1, 157.0, 159.9], "r²SCAN+rVV10": {"moments_and_shares": "within VASP's atomic spheres", "by_charge": {"+2": {"nearest_atoms_Å": {"Te": [2.85, 2.86, 2.88, 2.88, 2.9, 2.91], "Bi": [3.38, 3.39]}, "largest_move_of_a_host_atom_Å": 0.23, "the_cell's_moment_μB": 4, "moment_on_the_guest_μB": 3.44, "highest_filled_orbital": {"eV": -0.14, "percent_on_the_guest": 34}, "lowest_empty_orbital": {"eV": 0.22, "percent_on_the_guest": 44}}, "+1": {"nearest_atoms_Å": {"Te": [2.88, 2.89, 2.89, 2.9, 2.96, 2.97], "Bi": [3.33, 3.34]}, "largest_move_of_a_host_atom_Å": 0.18, "the_cell's_moment_μB": 5, "moment_on_the_guest_μB": 3.64, "highest_filled_orbital": {"eV": 0.16, "percent_on_the_guest": 48}, "lowest_empty_orbital": {"eV": 0.61, "percent_on_the_guest": 2}}}}, "HSE06": {"moments_and_shares": "Hirshfeld's and Voronoi's, in our DFT code", "by_charge": {"+3": {"nearest_atoms_Å": {"Te": [2.79, 2.79, 2.8, 2.81, 2.83, 2.83], "Sb": [3.45, 3.45]}, "largest_move_of_a_host_atom_Å": 0.24, "the_cell's_moment_μB": 3, "moment_on_the_guest_μB": 3.49, "highest_filled_orbital": {"eV": -0.2, "percent_on_the_guest": 1}, "lowest_empty_orbital": {"eV": 0.38, "percent_on_the_guest": 23}}, "+2": {"nearest_atoms_Å": {"Te": [2.85, 2.85, 2.88, 2.88, 2.95, 2.95], "Bi": [3.39, 3.39]}, "largest_move_of_a_host_atom_Å": 0.22, "the_cell's_moment_μB": 4, "moment_on_the_guest_μB": 3.82, "highest_filled_orbital": {"eV": -0.19, "percent_on_the_guest": 3}, "lowest_empty_orbital": {"eV": 0.72, "percent_on_the_guest": 28}}, "+1": {"nearest_atoms_Å": {"Te": [2.91, 2.91, 2.91, 2.92, 2.99, 3.0], "Bi": [3.33, 3.33]}, "largest_move_of_a_host_atom_Å": 0.15, "the_cell's_moment_μB": 5, "moment_on_the_guest_μB": 4.21, "highest_filled_orbital": {"eV": 0.06, "percent_on_the_guest": 30}, "lowest_empty_orbital": {"eV": 0.88, "percent_on_the_guest": 2}}}}, "DD-RSH-CAM": {"moments_and_shares": "Hirshfeld's and Voronoi's, in our DFT code", "by_charge": {"+2": {"nearest_atoms_Å": {"Te": [2.88, 2.88, 2.92, 2.92, 2.97, 2.97], "Bi": [3.39, 3.39]}, "largest_move_of_a_host_atom_Å": 0.23, "the_cell's_moment_μB": 4, "moment_on_the_guest_μB": 3.85, "highest_filled_orbital": {"eV": -0.24, "percent_on_the_guest": 1}, "lowest_empty_orbital": {"eV": 0.71, "percent_on_the_guest": 5}}, "+1": {"nearest_atoms_Å": {"Te": [2.93, 2.93, 2.93, 2.94, 3.02, 3.02], "Bi": [3.32, 3.32]}, "largest_move_of_a_host_atom_Å": 0.16, "the_cell's_moment_μB": 5, "moment_on_the_guest_μB": 4.33, "highest_filled_orbital": {"eV": -0.13, "percent_on_the_guest": 14}, "lowest_empty_orbital": {"eV": 0.71, "percent_on_the_guest": 2}}}}}, "structure": {"host": {"relaxed_in": "r²SCAN+rVV10", "relaxed_by": "our DFT code", "cell": {"a": 7.526, "b": 4.339, "c": 10.692, "beta": 103.61}, "sites": [["Bi", "2m", 0.3967, 0, 0.1951], ["Sb", "2n", 0.1013, 0.5, 0.8084], ["Te", "1a", 0, 0, 0], ["Te", "1e", 0.5, 0.5, 0], ["Te", "2m", 0.2064, 0, 0.646], ["Te", "2n", 0.2771, 0.5, 0.3604]], "starting_structure": "an ordered model of a disordered alloy, made by putting other elements into a structure from the Materials Project or the Crystallography Open Database and relaxing it with the learned potential PET-OMat"}, "defect_in_r²SCAN+rVV10": {"supercell_vectors_Å": [[-7.526, 8.678, 0.004], [5.016, 4.339, 10.388], [2.51, 8.678, -10.393]], "the_16_nearest_atoms_from_the_guest_by_charge_Å": {"+2": [["Te", -1.25, -2.12, -1.44], ["Te", 1.25, 2.13, 1.44], ["Te", -2.45, 0.01, 1.51], ["Te", 2.46, 0.0, -1.51], ["Te", 1.29, -2.13, 1.5], ["Te", -1.28, 2.14, -1.5], ["Bi", -0.01, 0.01, -3.38], ["Bi", 0.02, 0.0, 3.39], ["Te", -4.93, 0.02, -1.48], ["Te", 4.93, -0.01, 1.48], ["Te", -2.62, -4.36, 1.48], ["Te", 2.62, 4.37, -1.48], ["Bi", 0.06, -4.32, -3.14], ["Te", 2.64, -4.41, -1.51], ["Te", -2.63, 4.41, 1.51], ["Bi", -0.06, 4.34, 3.15]], "+1": [["Te", 1.28, -2.12, 1.47], ["Te", -1.28, 2.14, -1.46], ["Te", -1.29, -2.14, -1.46], ["Te", 1.3, 2.14, 1.46], ["Te", -2.53, 0.02, 1.54], ["Te", 2.54, -0.01, -1.53], ["Bi", 0.0, 0.01, -3.33], ["Bi", 0.01, 0.01, 3.34], ["Te", -4.94, 0.0, -1.49], ["Te", 4.94, 0.01, 1.5], ["Te", -2.61, -4.34, 1.5], ["Te", 2.63, 4.35, -1.49], ["Te", 2.64, -4.37, -1.51], ["Te", -2.62, 4.38, 1.52], ["Bi", 0.05, -4.32, -3.14], ["Bi", -0.03, 4.33, 3.14]]}}}, "notes": {"on all the methods": ["Charges from +4 to −2 were calculated, in a supercell of 50 atoms whose images lie 11.5 Å apart. There, at one mean-value k-point, away from Γ, VASP relaxed 180 defect structures with PBEsol, and then, with r²SCAN+rVV10, the best at each charge that the defect held. A relaxation stops, often at its first step in the second functional, once it is predicted to gain under 4 meV more in the first or 8 meV in the second (16 after its first step), and that gain is counted. One that runs out of steps may have up to 50 meV left. The size correction (after Kumagai and Oba) uses a static permittivity of 27 to 160 by axis. Across a direct gap of only 0.47 eV that permittivity may be too large, and so the correction too small. It may also be unconverged. Of the structures in PBEsol, 96 began from random places, at charges of +3, +2, +1 and −1, and 14 of these came to no usable end. An earlier best structure at each such charge was also relaxed further in PBEsol, towards a tolerance of 0.2 meV. Where PBEsol left other forms near the best there, the lowest few were relaxed in r²SCAN+rVV10 too. Last, nine in PBEsol began from the best structure of a nearby charge. That stage, with its finds carried to nearby charges, lowered the first supercell's own state by 0.28 eV at −1. Since the first supercell's size can decide between close structures, three more of them, at charges of +2 and +1, were relaxed in r²SCAN+rVV10 in a larger one too. No clearly lower state came of that.", "Only its likeliest places and some random ones were calculated, so a lower one may have been missed.", "A guest that takes a host atom's site, and leaves that atom between the others, can count as this defect too, but the search often misses such forms. The values aren't compared with those of the two as separate defects, which may cost less.", "Only the nearest neighbours are listed, so longer bonds may be left out.", "Every value leaves out spin–orbit coupling, which in r²SCAN+rVV10 narrows the host's gap by 0.35 eV (78%).", "The host was relaxed with its symmetry kept. On a coarser k-mesh that both codes took, VASP's gap with the supercell's PAW files differs from our DFT code's in HSE06 by −0.069 eV (−11.4%), and in DD-RSH-CAM by −0.055 eV (−11.9%). The conduction-band bottom is set by our DFT code's gap, so depths below it from VASP's cells would change by as much against VASP's own.", "DD-RSH-CAM's share of exact exchange comes from the electronic permittivity in r²SCAN, and wasn't made self-consistent. Fitted to the screening in the random-phase approximation on r²SCAN's bands, its inverse range is 1.17 Å⁻¹.", "Spin–orbit coupling closes the host's gap in r²SCAN, or nearly does, and may invert its bands, so that gap's change may understate how far the edges move.", "The search can still miss a lower structure. In 91 settled defects of a random sample, twelve further random starting structures at each charge that they held lowered the least energy at some Fermi level by over 0.1 eV in 11, in r²SCAN's first supercell. The median of those falls was 0.4 eV (17% of the gap), and the largest 1.9 eV. Counting unstable charges too, 27 of 424 states fell by over 0.1 eV. This record's search had one more round than was tested there, and how often that still misses a structure wasn't measured.", "At a charge of −1, the search's last stage replaced its earlier state, for a gain of under 0.5 eV. That earlier state could still be the lower in a larger supercell or a hybrid.", "To scale any error here, 0.1 eV is 17% of this crystal's gap in HSE06. The tests and other runs of ours that the methods' notes cite mostly used earlier builds of the programs."], "on r²SCAN+rVV10": ["At a charge of +4, HSE06's search found another spin lower, by up to 2.64 eV. That may not have been run or counted in r²SCAN, so its energy there may be too high, and a level wrong or missing.", "Aligned by the mean electrostatic potential, HSE06's valence-band top lies 0.16 eV below r²SCAN+rVV10's, and its conduction-band bottom 0.01 eV above r²SCAN+rVV10's, whose gap is 0.44 eV with the supercell's settings. Unless it is said below, a deep level stays put while those edges move, so its depth changes by that edge's shift.", "With r²SCAN+rVV10, VASP also relaxed the states that are stable or nearly so in a larger supercell, of 100 atoms whose images lie 15.1 Å apart, and corrected them likewise. That changed their energies by +0.11 eV at +2, +0.01 eV at +1 and +0.32 eV at −1. In that cell they and the perfect crystal were last relaxed with four k-points in place of one, which by itself changed their energies by up to 0.02 eV, except that a state with a trapped or a widely spread carrier kept one, and takes that change from a state without it. The results include those changes, while the structures and the relaxation that follows a capture are the first cell's. Any other charge takes the change of the nearest one that was repeated. Counting from the valence-band top, the first cell alone gave (+2/+1) at 0.34 eV; (+1/0) not settled. A still larger cell might move (+2/+1) by up to as much again, either way.", "The level (+1/0) isn't given: a further electron may well be held like the one before it, but this method can't show how deeply. It isn't known whether the defect can turn negative.", "At a charge of +2, with four unpaired electrons and 86% of the atoms' spin on one Cr, it has 6 Te at 2.85 to 2.91 Å and 2 Bi at 3.38 Å. At a charge of +1, with five unpaired electrons and 86% of the atoms' spin on one Cr, it has 6 Te at 2.88 to 2.97 Å and 2 Bi at 3.33 Å.", "These energies put the crystal 2 meV per atom above its competing phases of other formulas, which is within the functional's error, so it is taken as level with them, which narrows the chemical potentials' range or fixes them. From its element at 0 K, whatever else that would form, it costs 0.82 eV less.", "At a charge of +2 the defect can capture an electron from the conduction-band bottom, which frees 0.37 eV. The atoms then move, by 2.8 amu^½ Å in mass-weighted distance, and give 0.10 eV to phonons, so the emission peaks at 0.27 eV. The two states' parabolas cross 0.18 eV up, which is the classical barrier to capture without light. Any error in HSE06's gap passes into these energies. With the atoms held, the captured electron's level lies near its band as the supercell's own run has that, which needn't be at the edge from which these energies count. So it may be mixed with that band's states, which would weaken the forces, and the phonons' energy, the Huang–Rhys factor and any emission's width aren't settled. This isn't the light of a transition within Cr's own d or f shells, which wasn't calculated. In our tests of an earlier version of this method in GaN, emission peaks were 0.15 to 0.9 eV too low, or 4 to 26% of its gap.", "Where Cr has a partly filled d or f shell, its levels are less sure, since r²SCAN misplaces such a shell. That near the valence-band top, and at so high a charge, (+2/+1) may not lie in the gap at all, given the error of the correction for the cell's size.", "These further numbers aren't settled. A state at a charge of +3 isn't counted, since a carrier is too loosely held for this method to be trusted on its energy. If it is counted, then by r²SCAN+rVV10's own states, at +4, +3, +2, +1, 0, −1 and −2, (+3/+2) lies 0.04 eV above the valence-band top, and (+1/0) lies 1.78 eV inside the conduction band. A carrier in a wide orbital is counted from its band edge there, and moves with it from r²SCAN to HSE06. The energy of so spread a hole depends on the cell. At its one k-point, the perfect crystal's highest filled level lies 0.22 eV below the valence-band top.", "These numbers aren't settled, and are only for information. With the Fermi level at the valence-band top, the formation energy came out at 1.63 eV or less at a charge of 0. A bound isn't a run's energy, but that of the next charge with a weakly bound carrier added.", "With the Fermi level at the valence-band top, the formation energy is 2.74 eV at a charge of −1. By these runs that charge is never stable, and in a larger cell the defect may not keep it.", "No formation energy is given at a charge of +4, where the spin that lay lowest in PBEsol had some of its charge in a band, so that the one that was kept may be an excited state.", "The chemical potentials rest on energies at 0 K in r²SCAN+rVV10, by our DFT code, of the elements, the host and any competing phases, each relaxed within its symmetry and searched for lower magnetic states in small cells. Those phases were picked from lists of known and predicted crystals by earlier calculations and learned potentials' estimates, so one may have been missed. Unmeasured cells that seem to be only the host with a little of the guest weren't counted."], "on HSE06": ["Our DFT code then relaxed the perfect cell and eight of the defect's structures in HSE06, on the same lattice but without dispersion forces. The perfect cell's atoms moved by up to 0.05 Å, which gained 0.05 eV, and the defect's structures were given the same moves beforehand. The valence-band top and the gap of 0.63 eV are HSE06's by our DFT code for the crystal's own cell, whose atoms were relaxed likewise, but on a k-mesh and with its symmetry kept. That widened the gap by 0.03 eV.", "At each structure's end our DFT code searched for a lower electronic state, with the net spin free. The atoms were held in that search, so it can miss a state that is lower only once they have moved. At a charge of +4 the state that counts is that search's, with two unpaired electrons, and lies 2.64 eV below the state with no net spin from which the search began, which is part of its gain on relaxing. At a charge of 0 the state that counts is that search's, with four unpaired electrons, and lies 2.05 eV below the state with no net spin from which the search began, which is part of its gain on relaxing.", "With r²SCAN+rVV10, VASP also relaxed the states that are stable or nearly so in a larger supercell, of 100 atoms whose images lie 15.1 Å apart, and corrected them likewise. That changed their energies by +0.11 eV at +2, +0.01 eV at +1 and +0.32 eV at −1. In that cell they and the perfect crystal were last relaxed with four k-points in place of one, which by itself changed their energies by up to 0.02 eV, except that a state with a trapped or a widely spread carrier kept one, and takes that change from a state without it. HSE06 wasn't run in that cell, and its energies at those charges are given the same changes. A still larger cell might move a level by up to as much again, either way. Any other charge takes the change of the nearest one that was repeated.", "As the Fermi level rises through the gap, the defect's charge goes from +3 to +2, then +1, then 0. (+3/+2) lies 0.08 eV above the valence-band top and 0.56 eV below the conduction-band bottom. (+2/+1) lies 0.30 eV above the valence-band top and 0.33 eV below the conduction-band bottom. (+1/0) isn't settled: at a charge of 0, a further electron may well be held like the one before it, but this method can't show by how much. It isn't known whether the defect can turn negative.", "Counting from the valence-band top, the study from r²SCAN+rVV10's energies, in HSE06's gap of 0.60 eV on r²SCAN's structure, has (+2/+1) at 0.24 eV; (+1/0) not settled.", "At a charge of +3, with three unpaired electrons and 85% of the atoms' spin on one Cr, it has 6 Te at 2.79 to 2.83 Å. At a charge of +2, with four unpaired electrons and 92% of the atoms' spin on one Cr, it has 6 Te at 2.85 to 2.95 Å and 2 Bi at 3.39 Å. At a charge of +1, with five unpaired electrons and 84% of the atoms' spin on one Cr, it has 6 Te at 2.91 to 3.00 Å and 2 Bi at 3.33 Å.", "The defect's own relaxation in HSE06 gained 2.72 eV at +4, 0.02 eV at +3, 0.02 eV at +2, 0.02 eV at +1, 2.08 eV at 0 and 0.03 eV at −1.", "At a charge of +2 the defect can capture an electron from the conduction-band bottom, which frees 0.33 eV. The atoms then move, by 3.6 amu^½ Å in mass-weighted distance, and give 0.14 eV to phonons, so the emission peaks at 0.19 eV. By the forces that set off that motion, the phonons' mean energy is 11 meV, and so the Huang–Rhys factor is 13. That makes the band 0.10 eV wide at half its height in the cold, and 0.20 eV at 300 K. The two states' parabolas cross 0.06 eV up, which is the classical barrier to capture without light. Any error in HSE06's gap passes into these energies. Stiff modes rule the phonons' mean energy, so the Huang–Rhys factor is a lower bound. This isn't the light of a transition within Cr's own d or f shells, which wasn't calculated. By these energies so much of what the capture frees goes to phonons that it would hardly give light, so its peak and width are only for information. This hybrid's light, as it's calculated here, wasn't checked against measurement.", "Where Cr has a partly filled d or f shell, its levels are less sure, since its starting structures and spins come from semilocal functionals, and a hybrid too can misplace such a shell. That near the valence-band top, and at so high a charge, (+3/+2) may not lie in the gap at all, given the error of the correction for the cell's size.", "These further numbers aren't settled. Another state at a charge of 0 isn't counted, since some of the charge is in a band. If it is counted, then by HSE06's own states, at +4, +3, +2, +1, 0 and −1, (+1/0) lies 0.32 eV inside the conduction band. The energy of so spread an electron depends on the cell. At its one k-point, the perfect crystal's lowest empty level lies 0.27 eV above the conduction-band bottom, and the electron gains up to 0.08 eV by exchange with itself.", "The charge +2 is stable by only 0.11 eV, which is within this method's error, so it may not be stable at all."], "on DD-RSH-CAM": ["Our DFT code then relaxed the perfect cell and nine of the defect's structures in DD-RSH-CAM, on the same lattice but without dispersion forces. The perfect cell's atoms moved by up to 0.02 Å, which gained 0.00 eV, and the defect's structures were given the same moves beforehand. The valence-band top and the gap of 0.47 eV are DD-RSH-CAM's by our DFT code for the crystal's own cell, whose atoms were relaxed likewise, but on a k-mesh and with its symmetry kept. That widened the gap by 0.01 eV. DD-RSH-CAM's share of exact exchange falls from 100% at short range to 3% at long range, which is the inverse of the crystal's electronic permittivity, and is half way between at 0.4 Å.", "At each structure's end our DFT code searched for a lower electronic state, with the net spin free. The atoms were held in that search, so it can miss a state that is lower only once they have moved. At a charge of 0 it found a state 2.86 eV lower, with a net moment of 4.0 μB, which isn't counted, since a carrier is in a band or a wide orbital there, which gains too much by exchange with itself in so small a cell.", "At a charge of +3 the defect was also relaxed from the structure and spin that it has in HSE06, which gave no clearly lower state that it holds tightly.", "With r²SCAN+rVV10, VASP also relaxed the states that are stable or nearly so in a larger supercell, of 100 atoms whose images lie 15.1 Å apart, and corrected them likewise. That changed their energies by +0.11 eV at +2, +0.01 eV at +1 and +0.32 eV at −1. In that cell they and the perfect crystal were last relaxed with four k-points in place of one, which by itself changed their energies by up to 0.02 eV, except that a state with a trapped or a widely spread carrier kept one, and takes that change from a state without it. DD-RSH-CAM wasn't run in that cell, and its energies at those charges are given the same changes. A still larger cell might move a level by up to as much again, either way. Any other charge takes the change of the nearest one that was repeated.", "As the Fermi level rises through the gap, the defect's charge goes from +2 to +1, then 0. (+2/+1) lies 0.28 eV above the valence-band top and 0.19 eV below the conduction-band bottom. (+1/0) isn't settled: at a charge of 0, a further electron may well be held like the one before it, but this method can't show by how much. It isn't known whether the defect can turn negative.", "Counting from the valence-band top, the study from r²SCAN+rVV10's energies, in HSE06's gap of 0.6 eV, has (+2/+1) at 0.24 eV; (+1/0) not settled. That puts (+2/+1) 0.37 eV below HSE06's conduction-band bottom.", "At a charge of +2, with four unpaired electrons and 94% of the atoms' spin on one Cr, it has 6 Te at 2.88 to 2.97 Å and 2 Bi at 3.39 Å. At a charge of +1, with five unpaired electrons and 87% of the atoms' spin on one Cr, it has 6 Te at 2.93 to 3.02 Å and 2 Bi at 3.32 Å.", "In DD-RSH-CAM some of the charge is in a band at a charge of +4 and +3, so those are left out.", "The defect's own relaxation in DD-RSH-CAM gained 0.03 eV at +2, 0.03 eV at +1, 0.45 eV at 0 and 0.03 eV at −1.", "At a charge of +1 the defect can capture a hole from the valence-band top, which frees 0.28 eV. The atoms then move, by 3.5 amu^½ Å in mass-weighted distance, and give 0.18 eV to phonons, so the emission peaks at 0.10 eV. Of that relaxation, 0.07 eV is the correction for the cell's size, mostly for the ions' polarisation beyond it. The motion and its forces are only those within the cell. By the forces that set off that motion, the phonons' mean energy is 12 meV, and so the Huang–Rhys factor is 15. That makes the band 0.11 eV wide at half its height in the cold, and 0.23 eV at 300 K. The two states' parabolas cross 0.01 eV up, which is the classical barrier to capture without light. Any error in DD-RSH-CAM's gap passes into these energies. Stiff modes rule the phonons' mean energy, so the Huang–Rhys factor is a lower bound. This isn't the light of a transition within Cr's own d or f shells, which wasn't calculated. By these energies so much of what the capture frees goes to phonons that it would hardly give light, so its peak and width are only for information. This hybrid's light, as it's calculated here, wasn't checked against measurement.", "Where Cr has a partly filled d or f shell, its levels are less sure, since its starting structures and spins come from semilocal functionals, and a hybrid too can misplace such a shell. That near the valence-band top, and at so high a charge, (+2/+1) may not lie in the gap at all, given the error of the correction for the cell's size.", "These further numbers aren't settled. Another state at a charge of 0 isn't counted, since some of the charge is in a band. If it is counted, then by DD-RSH-CAM's own states, at +4, +3, +2, +1, 0 and −1, (+1/0) lies 0.32 eV inside the conduction band. The energy of so spread an electron depends on the cell. At its one k-point, the perfect crystal's lowest empty level lies 0.25 eV above the conduction-band bottom, and the electron gains up to 0.06 eV by exchange with itself."]}, "run_times": ["HSE06 single point, with a search for lower states, in our DFT code, 2 runs (50 to 51 atoms): 417 to 965 s each on 8 vCPUs (AMD EPYC, Intel Xeon).", "HSE06 relaxation, with a search for lower states, in our DFT code, 10 runs (50 to 51 atoms): 358 to 2,580 s each on 8 vCPUs (AMD EPYC, Intel Xeon).", "HSE06 band edges of the host in our DFT code, 2 runs (10 atoms): 20 to 28 s each on 16 vCPUs (AMD EPYC).", "HSE06 relaxation of the host's own cell in our DFT code (10 atoms): 47 s on 8 vCPUs (AMD EPYC).", "DD-RSH-CAM single point, with a search for lower states, in our DFT code, 2 runs (50 to 51 atoms): 1,380 to 1,613 s each on 8 vCPUs (Intel Xeon).", "DD-RSH-CAM relaxation, with a search for lower states, in our DFT code, 11 runs (50 to 51 atoms): 926 to 9,090 s each on 8 vCPUs (AMD EPYC, Intel Xeon).", "DD-RSH-CAM band edges of the host in our DFT code, 2 runs (10 atoms): 23 to 28 s each on 16 vCPUs (AMD EPYC).", "DD-RSH-CAM relaxation of the host's own cell in our DFT code (10 atoms): 58 s on 8 vCPUs (AMD EPYC).", "HSE06 single point of a reference in our DFT code (2 atoms): 29 s on 8 vCPUs (AMD EPYC).", "r²SCAN+rVV10 single point, with a search for lower states, in our DFT code, 3 runs (50 to 51 atoms): 131 to 215 s each on 8 vCPUs (Intel Xeon).", "r²SCAN+rVV10 single point of a reference in our DFT code (2 atoms): 6 s on 8 vCPUs (AMD EPYC)."]}